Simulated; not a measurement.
{"series": "Loss of OiPr from Ga(OiPr)2Z as a radical, in the gas", "what_changes": "the ligand Z, which stays", "about": "These values are gathered from the members' own records, and the series may have further members that aren't given here. A pair of members is compared in the methods that have both. The methods disagree on it if two put it in opposite orders, each by more than any stated margin, and it's otherwise too close to tell if one is within that margin. Signs are counted likewise. A percentage is null where the mean size is within the margin. Agreement between methods doesn't show that they're right.", "quantities": [{"quantity": "the reaction's enthalpy at 298 K, in kJ/mol", "methods_and_checks": ["Single points, in Gaussian bases, on PBE0-D3(BJ) structures, with shared vibrational and spin–orbit terms. CCSD(T) is in a triple-zeta basis, with MP2's correction to quadruple zeta. A member may never have been made. The check that follows covers only the members that are marked as within it. On 36 measured main-group bond enthalpies (nearly all to H, halogens or alkyls, and none of them to Ga or In), ωB97M-V is off by a mean of 10 kJ/mol (3.1%), and passes the marks that were set beforehand."], "members": [{"member": "GaCl(OiPr)2 (Z = Cl)", "ωB97M-V": 366.0, "PBE0-D3(BJ)": 348.3, "r²SCAN-D4": 343.9, "ωB97M(2)": 378.9, "CCSD(T)": 386.1}, {"member": "Ga(NMe2)(OiPr)2 (Z = NMe2, dimethylamido)", "ωB97M-V": 375.2, "PBE0-D3(BJ)": 356.3, "r²SCAN-D4": 348.8, "ωB97M(2)": 383.4, "CCSD(T)": 390.9}], "agreement": {"margin": 4.0, "all methods": {"on_each_member's_sign": {"agree": 2, "disagree": 0}, "on_each_pair's_order": {"agree": 1, "disagree": 0}}, "PBE0-D3(BJ) against ωB97M-V": {"on_each_member's_sign": {"agree": 2, "disagree": 0}, "on_each_pair's_order": {"agree": 1, "disagree": 0}, "mean_difference": -18.3, "mean_absolute_difference_as_percent_of_the_mean_size": 4.9, "mean_absolute_difference_in_changes_between_members_as_percent_of_their_mean_size": 13.0}, "r²SCAN-D4 against ωB97M-V": {"on_each_member's_sign": {"agree": 2, "disagree": 0}, "on_each_pair's_order": {"agree": 1, "disagree": 0}, "mean_difference": -24.2, "mean_absolute_difference_as_percent_of_the_mean_size": 6.5, "mean_absolute_difference_in_changes_between_members_as_percent_of_their_mean_size": 46.7}, "ωB97M(2) against ωB97M-V": {"on_each_member's_sign": {"agree": 2, "disagree": 0}, "on_each_pair's_order": {"agree": 1, "disagree": 0}, "mean_difference": 10.5, "mean_absolute_difference_as_percent_of_the_mean_size": 2.8, "mean_absolute_difference_in_changes_between_members_as_percent_of_their_mean_size": 51.1}, "CCSD(T) against ωB97M-V": {"on_each_member's_sign": {"agree": 2, "disagree": 0}, "on_each_pair's_order": {"agree": 1, "disagree": 0}, "mean_difference": 17.9, "mean_absolute_difference_as_percent_of_the_mean_size": 4.8, "mean_absolute_difference_in_changes_between_members_as_percent_of_their_mean_size": 47.8}}}, {"quantity": "the length of the bond that breaks, in Å", "methods_and_checks": ["Relaxed in PBE0-D3(BJ), in the DFT code. On 33 measured gas-phase bond lengths, PBE0-D3(BJ) is off by a mean of 0.009 Å (0.5%), and passes the marks that were set beforehand."], "members": [{"member": "GaCl(OiPr)2 (Z = Cl)", "PBE0-D3(BJ)": 1.763}, {"member": "Ga(NMe2)(OiPr)2 (Z = NMe2, dimethylamido)", "PBE0-D3(BJ)": 1.778}]}]}